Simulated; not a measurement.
{"material": "R-3m Bi₃Se₄(0001) on Pm-3m FeNi₃(111)", "family": "joints between two conductors", "design": {"substrate": "FeNi3", "film": "Bi3Se4", "fit": 1}, "method": "One abrupt interface between two stoichiometric slabs in vacuum, at 0 K, with the film strained to the substrate. Each crystal was relaxed beforehand in r²SCAN+rVV10 in VASP. The learned potential PET-MAD ranked its faces and endings, and with D3 chose the arrangement, and but for a ferromagnet set the film's thinning and inner displacements and each slab's far face, which DFT holds as they are. r²SCAN+rVV10 in our DFT code (PAW, 480 eV, dipole correction) relaxed up to 6 Å on each side of the interface, and the same atoms of each slab alone, for up to three pairs of endings. The values are those of the pair with the highest work of separation less what its two cuts cost in the potential.", "check_against_measurements": {"summary": "The works were compared with published values for 30 pairs. The 6 pairs of solid elements, whose values rest on estimated surface energies, were 0.27 J/m² off (root mean square), but the 24 of a metal on a carbide, nitride or boride, mostly measured as liquid drops and then raised by 28% (the median by which the solid metals' calculated surface energies exceed their liquids' measured surface tensions), were 1.3 J/m² too high on average, and their differences hardly beat predicting none (1.15 against 1.26 J/m²). The work functions of 41 faces, nearly all of elements, were 0.31 eV off, and 0.11 eV too low on average. Works between other compounds, and the distance, are unchecked. About a fifth of the library was added after this comparison: most of its magnets, ordered alloys and semimetals, every crystal of over 24 atoms, and those with Pr, Nd or a noble gas.", "properties": {"work of separation": {"bar": "missed, with an error in a change of 1.18 J/m², against a bar of 0.45 and 1.44 for predicting no change", "least_change_taken_as_resolved": "1.45 J/m²"}, "contact potential": {"bar": "missed, with an error in a change of 0.41 eV, against a bar of 0.30 and 0.82 for predicting no change", "least_change_taken_as_resolved": "0.45 eV"}}}, "warnings": ["Nothing tests whether the two crystals would react, or whether this interface could be grown. Other faces, endings or oxygen contents can give very different values."], "caution": "Some of these results are doubtful; see the notes after them.", "substrate": {"formula": "FeNi3", "space_group": "Pm-3m", "lattice_lengths_A": [3.505, 3.505, 3.505], "face": "(111)", "cells_in_the_ending": 1, "outer_planes_before_relaxing": "FeNi₃, FeNi₃ at 2.0 Å", "bare_work_function_eV": 5.13}, "film": {"formula": "Bi3Se4", "space_group": "R-3m", "lattice_lengths_A": [4.327, 4.327, 37.874], "face": "(0001)", "cells_in_the_ending": 1, "outer_planes_before_relaxing": "Se, Bi at 1.4 Å", "bare_work_function_eV": 4.66}, "fit": "4 cells of Bi₃Se₄(0001) on 3 of FeNi₃(111), with [11-20] along [1-21], in 63.8 Å² and 100 atoms; the film is strained by −0.8% and −0.8% in the plane and +1.4% along its normal", "values": {"work_of_separation_J_per_m2": 1.93, "shortest_distance_across_A": 2.31, "contact_potential_eV": -0.47}, "standard_errors": {}, "definitions": {"work_of_separation_J_per_m2": "The energy to part the interface into two relaxed slabs, with the film still strained.", "shortest_distance_across_A": "The shortest distance between an atom of the substrate and one of the film.", "contact_potential_eV": "The film's work function less the substrate's, on the bare faces that join."}, "search": ["the learned potential PET-MAD, with D3's dispersion, relaxed 32 placings, and has a work of separation of 2.26 J/m² for this one", "FeNi₃ ends, before relaxing and in one cell of its face, in FeNi₃, FeNi₃ at 2.0 Å", "Bi₃Se₄ ends, before relaxing and in one cell of its face, in Se, Bi at 1.4 Å", "the potential has no spin, and was given Cr in place of Fe", "in the search, ferromagnetic FeNi₃ kept its bulk's structure throughout"], "other_endings": [], "bonding": "shortest distance across 2.31 Å (Se–Ni, the film's atom first); contacts within 1.17 times their covalent radii and 0.7 Å of both atoms' shortest: Se–Ni 11.0 per nm² at 2.31–2.59 Å, Se–Fe 4.7 per nm² at 2.40–2.48 Å, Bi–Ni 9.4 per nm² at 2.60–2.96 Å, Bi–Fe 3.1 per nm² at 3.04–3.09 Å", "structure": {"cell_A": [[0.0, 8.584, 0.0], [-7.434, -4.292, 0.0], [0.0, 0.0, 35.84]], "symbols": "Fe Ni Ni Ni Fe Ni Ni Ni Fe Ni Ni Ni Fe Ni Ni Ni Fe Ni Ni Ni Fe Ni Ni Ni Fe Ni Ni Ni Fe Ni Ni Ni Fe Ni Ni Ni Fe Ni Ni Ni Fe Ni Ni Ni Fe Ni Ni Ni Fe Ni Ni Ni Fe Ni Ni Ni Fe Ni Ni Ni Fe Ni Ni Ni Fe Ni Ni Ni Fe Ni Ni Ni Se Bi Se Bi Se Bi Se Se Bi Se Bi Se Bi Se Se Bi Se Bi Se Bi Se Se Bi Se Bi Se Bi Se", "substrate_atoms": 72, "positions_from_the_learned_potential_A": [[-2.48, 1.43, 6.62], [-6.2, 3.58, 6.62], [-4.96, 1.43, 6.62], [-3.72, 3.58, 6.62], [-4.96, 2.86, 8.64], [-1.24, 0.72, 8.64], [-2.48, 2.86, 8.64], [-3.72, 0.72, 8.64], [-4.96, 0.0, 10.67], [-3.72, 2.15, 10.67], [-2.48, 0.0, 10.67], [-6.2, 2.15, 10.67], [-2.48, 1.43, 12.69], [-6.2, 3.58, 12.69], [-4.96, 1.43, 12.69], [-3.72, 3.58, 12.69], [-4.96, 2.86, 14.71], [-1.24, 0.72, 14.71], [-2.48, 2.86, 14.71], [-3.72, 0.72, 14.71], [-4.96, 0.0, 16.74], [-3.72, 2.15, 16.74], [-4.96, 4.29, 16.74], [-6.2, 2.15, 16.74], [-4.96, -2.86, 6.62], [-1.24, 3.58, 6.62], [-0.0, 1.43, 6.62], [-6.2, -0.72, 6.62], [-7.43, -1.43, 8.64], [-3.72, 5.01, 8.64], [-4.96, -1.43, 8.64], [-6.2, -3.58, 8.64], [0.0, 0.0, 10.67], [-6.2, -2.15, 10.67], [-4.96, 4.29, 10.67], [-1.24, 2.15, 10.67], [-4.96, -2.86, 12.69], [-1.24, 3.58, 12.69], [-0.0, 1.43, 12.69], [-6.2, -0.72, 12.69], [-0.0, 2.86, 14.71], [-3.72, 5.01, 14.71], [-4.96, -1.43, 14.71], [-6.2, -3.58, 14.71], [0.0, 0.0, 16.74], [-6.2, -2.15, 16.74], [0.0, 4.29, 16.74], [-1.24, 2.15, 16.74], [-0.0, 5.72, 6.62], [-3.72, -0.72, 6.62], [-2.48, 5.72, 6.62], [-1.24, -0.72, 6.62], [-2.48, 7.15, 8.64], [-6.2, 0.72, 8.64], [-7.43, 2.86, 8.64], [-1.24, 5.01, 8.64], [-2.48, 4.29, 10.67], [-1.24, 6.44, 10.67], [0.0, 4.29, 10.67], [-3.72, -2.15, 10.67], [0.0, 5.72, 12.69], [-3.72, -0.72, 12.69], [-2.48, 5.72, 12.69], [-1.24, -0.72, 12.69], [-2.48, 7.15, 14.71], [-6.2, 0.72, 14.71], [-0.0, 7.15, 14.71], [-1.24, 5.01, 14.71], [-2.48, 4.29, 16.74], [-1.24, 6.44, 16.74], [-2.48, 0.0, 16.74], [-3.72, -2.15, 16.74], [-1.18, 5.87, 29.22], [-3.66, 5.87, 27.8], [-2.42, 3.72, 25.8], [-4.9, 3.72, 24.14], [-3.65, 5.87, 22.65], [-1.64, 5.89, 19.2], [-3.17, 3.27, 18.68], [-1.18, 1.58, 29.22], [-3.66, 1.58, 27.8], [-2.42, -0.57, 25.8], [-4.9, -0.57, 24.14], [-3.64, 1.59, 22.62], [-1.63, 0.44, 19.18], [-4.54, 0.32, 19.09], [-4.9, 3.73, 29.22], [-7.37, 3.73, 27.8], [-6.14, 1.58, 25.8], [-1.18, 5.87, 24.14], [-7.4, 3.76, 22.6], [-6.39, 1.51, 20.8], [-6.3, 3.52, 18.62], [-4.9, -0.56, 29.22], [-7.37, -0.56, 27.8], [-6.14, -2.71, 25.8], [-1.18, 1.58, 24.14], [-7.36, -0.59, 22.56], [-4.78, -2.46, 19.14], [-7.41, -1.36, 18.57]], "relaxed_positions_A": [[-2.48, 1.43, 6.62], [-6.2, 3.58, 6.62], [-4.96, 1.43, 6.62], [-3.72, 3.58, 6.62], [-4.96, 2.86, 8.64], [-1.24, 0.72, 8.64], [-2.48, 2.86, 8.64], [-3.72, 0.72, 8.64], [-4.96, 0.0, 10.67], [-3.72, 2.15, 10.67], [-2.48, 0.0, 10.67], [-6.2, 2.15, 10.67], [-2.48, 1.43, 12.68], [-6.19, 3.58, 12.68], [-4.96, 1.44, 12.69], [-3.72, 3.58, 12.69], [-4.95, 2.86, 14.75], [-1.24, 0.72, 14.67], [-2.47, 2.85, 14.7], [-3.72, 0.71, 14.71], [-4.93, 0.02, 16.81], [-3.69, 2.11, 16.7], [-4.92, 4.28, 16.86], [-6.22, 2.15, 16.72], [-4.96, -2.86, 6.62], [-1.24, 3.58, 6.62], [0.0, 1.43, 6.62], [-6.2, -0.72, 6.62], [-7.43, -1.43, 8.64], [-3.72, 5.01, 8.64], [-4.96, -1.43, 8.64], [-6.2, -3.58, 8.64], [0.0, 0.0, 10.67], [-6.2, -2.15, 10.67], [-4.96, 4.29, 10.67], [-1.24, 2.15, 10.67], [-4.95, -2.86, 12.69], [-1.24, 3.57, 12.68], [0.01, 1.43, 12.69], [-6.19, -0.71, 12.69], [0.01, 2.86, 14.72], [-3.72, 5.0, 14.71], [-4.95, -1.42, 14.71], [-6.17, -3.58, 14.73], [-0.04, -0.01, 16.64], [-6.16, -2.14, 16.73], [0.01, 4.31, 16.68], [-1.22, 2.12, 16.75], [0.0, 5.72, 6.62], [-3.72, -0.72, 6.62], [-2.48, 5.72, 6.62], [-1.24, -0.72, 6.62], [-2.48, 7.15, 8.64], [-6.2, 0.72, 8.64], [-7.43, 2.86, 8.64], [-1.24, 5.01, 8.64], [-2.48, 4.29, 10.67], [-1.24, 6.44, 10.67], [0.0, 4.29, 10.67], [-3.72, -2.15, 10.67], [0.01, 5.72, 12.67], [-3.72, -0.71, 12.68], [-2.48, 5.72, 12.68], [-1.24, -0.72, 12.68], [-2.49, 7.15, 14.72], [-6.18, 0.73, 14.72], [0.0, 7.15, 14.67], [-1.23, 5.0, 14.66], [-2.44, 4.33, 16.68], [-1.23, 6.43, 16.64], [-2.47, -0.01, 16.68], [-3.72, -2.14, 16.72], [-1.18, 5.91, 29.28], [-3.66, 5.91, 27.86], [-2.42, 3.76, 25.86], [-4.9, 3.76, 24.2], [-3.65, 5.9, 22.68], [-1.64, 5.91, 19.16], [-3.33, 3.33, 18.67], [-1.18, 1.62, 29.28], [-3.66, 1.62, 27.86], [-2.42, -0.53, 25.86], [-4.9, -0.54, 24.2], [-3.65, 1.61, 22.67], [-1.74, 0.5, 19.17], [-4.59, 0.26, 19.25], [-4.9, 3.76, 29.28], [-7.38, 3.76, 27.86], [-6.14, 1.61, 25.86], [-1.19, 5.9, 24.2], [-7.4, 3.79, 22.66], [-6.41, 1.57, 20.84], [-6.48, 3.52, 18.71], [-4.9, -0.53, 29.28], [-7.38, -0.53, 27.86], [-6.14, -2.68, 25.86], [-1.19, 1.61, 24.2], [-7.36, -0.56, 22.62], [-4.83, -2.54, 19.19], [-7.41, -1.33, 18.56]], "largest_force_eV_per_A": 0.061}, "notes_on_the_results": {"known_limit": "The crystals have begun to react or mix, which the values include, where atoms have lost at least half of their shortest bonds to their own crystal and are bonded to the other: 1 Bi of Bi₃Se₄ (from Se to Ni).", "warnings": ["The interface has rearranged, moving an atom of Se in Bi₃Se₄ by 2.9 Å. The work includes that, and another search could end elsewhere."]}, "run_times": ["structure search with the learned potential PET-MAD and D3 (100 atoms): 154 s on 16 vCPUs (AMD EPYC).", "r²SCAN+rVV10 relaxation of a slab in our DFT code, 3 runs (28 to 100 atoms): 37 to 608 s each on 16 vCPUs (AMD EPYC, Intel Xeon).", "r²SCAN+rVV10 single point of a slab in our DFT code, 3 runs (28 to 100 atoms): 27 to 434 s each on 16 vCPUs (AMD EPYC)."]}